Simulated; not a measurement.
{"formula": "FeP2O6", "space_group": "C2/c", "property": "Bader charges", "method": {"name": "r²SCAN+U (U = 2.5 eV on Fe), with Bader's analysis of the density", "program": "our DFT code", "known_error": "In our tests on over 100 crystals, our DFT code's and VASP's mean charges of an element differed by 0.01 e in the median, and by about 0.3 e at most, in perchlorates, where our DFT code's match a calculation with all the electrons."}, "notes": ["Sites are numbered by element in the order of the structure's list, and are given only where an element's atoms differ by 0.05 e or more.", "A Bader charge is not an oxidation state: in a salt it's usually smaller, and in an alloy it also counts how the atoms share the space.", "Our own script averages the atoms' charges, and gives any maximum of the density on a bond between two like atoms of a non-metal or metalloid to those atoms.", "The remaining notes are on the crystal's structure and ground state.", "In our tests on oxides, the gap in r²SCAN with a U missed measured ones by 0.5 eV on average, and was about as often too wide as too narrow.", "r²SCAN+U can choose the wrong magnetic order, or give one to a crystal that really has none."], "structure": {"cell": {"a": 11.972, "b": 8.397, "c": 9.97, "beta": 118.84}, "sites": [["Fe", "4c", 0.25, 0.25, 0], ["Fe", "4e", 0, 0.5501, 0.25], ["P", "8f", 0.0108, 0.2352, 0.4779], ["P", "8f", 0.1942, 0.0056, 0.6974], ["O", "8f", 0.0371, 0.3744, 0.4083], ["O", "8f", 0.0452, 0.2591, 0.9166], ["O", "8f", 0.0777, 0.113, 0.1548], ["O", "8f", 0.1401, 0.1362, 0.5644], ["O", "8f", 0.2029, 0.4197, 0.8187], ["O", "8f", 0.2273, 0.077, 0.8471]], "relaxed_in": "r²SCAN+U (U = 2.5 eV on Fe)", "starting_structure": "a measured one from the Crystallography Open Database"}, "values": {"mean_charges_e": {"Fe": 1.59, "P": 3.89, "O": -1.56}, "charges_of_unlike_sites_e": {"O1": -1.53, "O2": -1.54, "O3": -1.61, "O4": -1.6, "O5": -1.54, "O6": -1.54}, "mean_basin_volumes_Å3": {"Fe": 9.5, "P": 2.8, "O": 15.6}}, "ground_state": {"method": "r²SCAN+U", "program": "our DFT code", "energy_above_hull_meV_per_atom": 0, "magnetic_order": "antiferromagnetic"}, "run_times": {"this_property": ["Our DFT code, r²SCAN+U single point with Bader charges (72 atoms, 60 k-points, spin-polarised): 3.5 min on 16 vCPUs (AMD EPYC)."]}}